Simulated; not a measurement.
{"step": "RuO(chd)* → Ru(chd)* + O*", "covered_by": "O*, 16 in the cell, or 11.8 a nm²", "abbreviations": {"chd": "1,3-cyclohexadiene, C6H8"}, "face": "Ru(10-15)", "about": "Part of a network of reactions for the thermal atomic layer deposition of Ru on itself. The slab was cut from the crystal at rev-vdW-DF2's lattice (a = 2.711, c = 4.276 Å), and is 7.2 Å thick, with its lowest 50% of atoms held. It has narrow (0001) terraces, between steps of both close-packed sorts. In rev-vdW-DF2's tests of this slab with Cl, CO and an adatom, a finer k-mesh than the energies' moved an energy of adsorption by up to 0.01 eV (0.6%), a wider cell (where the site was the same) by 0.01 eV (0.6%), and more held layers by 0.13 eV (7.0%), where the percentages are of those energies' mean size.", "method": "Plane-wave PAW DFT in our DFT code. rev-vdW-DF2 made the structures and vibrations, from starts that learned potentials proposed, and r²SCAN+rVV10, optB88-vdW and RPBE are single points on those structures. optB88-vdW is close kin to rev-vdW-DF2, so their agreement shows little. RPBE has no dispersion, so it binds large fragments too weakly, to the slab and to each other. A star marks what is adsorbed. Energies are electronic, with no zero-point energy unless they say so. PET-MAD ran with D3 dispersion. The slab is Ru80, with its lowest 40 atoms held, in a cell of 1.35 nm² by 25 Å, with a dipole correction. Its k-mesh is 2×2 shifted for structures and 3×3 for energies, which are extrapolated from a Gaussian smearing of 0.2 eV. Each energy had a search for lower electronic states. rev-vdW-DF2's also tested for a magnet, and the other methods have spin only where it found one. In a bond or a structure the slab's atoms are marked (s) and the layer's (l), and z is from the slab's highest atom under the layer alone. Atoms count as bonded within 1.22 times the sum of their covalent radii plus 0.1 Å, and hollows of different stacking aren't told apart. Wavenumbers are with the slab held still, so by the reduced mass the stretch of a bond to one of its atoms is too low, by up to about half where that atom is much the lighter. The layer is held still too, so the stretch of a heavy atom's bond to one of its light atoms can be several times too low. The layer's copies are spectators, and whatever the equation names is added to them. Every structure has that same count, which stay whole on the slab but are arranged anew, and its energy is taken against the layer alone, as its own search arranged it, which needn't be the lowest way. What is added can squeeze the spectators into the rest of a small cell, which can cost more than on a wide face at this coverage. Only a metal atom that is added, bare or in a complex, may bond to spectators, and not if one of its ligands is their like. Any other bond to one counts as another species, and so as another step. Whether such a layer would form, or last at a process's temperature, isn't tested here. Each reactant and product is at its lowest found, in a cell of its own with the whole layer.", "the_layer_alone_in_rev-vdW-DF2": {"copies_by_their_bonds": {"O to 3 Ru": 12, "O to 2 Ru": 4}}, "search": "The learned potential PET-MAD began 18 scans and 40 guesses with the bonds half made, tried tops in 80 further arrangements of the spectators, and refined the lowest. DFT tried 2 of its lowest paths, and a lower one may exist. Moves between sites, of the spectators too, are taken to be faster than the step.", "known_errors": ["Against 15 barriers of small molecules on Ru, Rh, Ir and NiAl, derived from measurements (three are those of functionals that match molecular beams, one of them RPBE), the mean absolute error was 0.41 eV (46% of the mean size) in rev-vdW-DF2, 0.50 (55%) in r²SCAN+rVV10, 0.35 (39%) in optB88-vdW and 0.16 (18%) in RPBE. On average rev-vdW-DF2 put the 7 from the gas 0.56 eV (77%) too low, the 5 splittings on the surface 0.29 eV (31%) too low and the 3 recombinations 0.28 eV (22%) too high. In rev-vdW-DF2, 29 differences between them of over 0.2 eV (0.87 on average) were 58% off, and 86% had the right sign. So rev-vdW-DF2 missed our pass mark (0.2 eV and 25%, with differences under 50% off and 85% right in sign). RPBE met it. Trends between faces are barely tested. No measured case had a halogen, a precursor or a large ligand, or was on Mo or a silicide.", "In all 26 whole reactions that were checked against tabulated enthalpies (of metal halides, carbonyls and RuO₄), all four methods put the way from the gaseous precursor to the film too far uphill, by a mean 1.6 to 1.9 eV a molecule (47% to 57% of the mean size). Their spread doesn't show this error, and how it's shared among the steps is unknown.", "That check is of clean faces. Among spectators only two values were checked, water's binding among O on Ru and CO's barrier to burning among O on Rh (with 0.44 of a layer, against the measured 0.5), and the mean absolute error was 0.18 eV (20% of the mean size) in rev-vdW-DF2, 0.33 (37%) in r²SCAN+rVV10, 0.18 (21%) in optB88-vdW and 0.27 (30%) in RPBE. These are too few for a pass.", "A lower arrangement may exist. A fragment that is no step's reactant has seldom had such a start.", "Of 161 random states and tops on covered faces, a search twice as long from another seed found one lower by over 0.1 eV for 29 (18%), by 1.12 eV at most, and only a higher one for 25. It found one for 1 of the 2 that had none.", "In 14 random cases with no spin in the narrower cells, VASP's r²SCAN+rVV10 gave the saddles' heights over their two ends within 0.008 eV of this program's on average (1.0% of their mean size), and 0.04 eV at worst."], "outcome": "The top is a saddle that was converged on DFT's forces, with a negative curvature along its mode. DFT relaxations from its two sides gave the structures before and after it. Those could stop at 0.05 eV/Å, so either may be a shelf and no true minimum.", "top_above_the_reactants_eV": {"covered": {"rev-vdW-DF2": 0.1, "r²SCAN+rVV10": 0.08, "optB88-vdW": 0.11, "RPBE": 0.12, "range": "0.04 eV, 39% of their mean size (0.03 eV without RPBE)"}, "clean": {"rev-vdW-DF2": 0.66, "r²SCAN+rVV10": 0.77, "optB88-vdW": 0.56, "RPBE": 0.57}}, "rise_of_the_top_from_the_clean_face_eV": {"rev-vdW-DF2": 2.65, "r²SCAN+rVV10": 2.84, "optB88-vdW": 2.55, "RPBE": 2.75, "range": "0.29 eV, 11% of their mean size (0.29 eV without RPBE)", "signs": "agree"}, "rates": {"about": "By transition-state theory, at kT/h over the highest in free energy of the top and the two sides, with no tunnelling, diffusion or count of equivalent paths. Where two fragments meet, a constant is per site, and is to be multiplied by both coverages. The adsorbate's atoms vibrate harmonically on a rigid slab, with imaginary modes and those under 50 cm⁻¹ raised to that, which understates the entropy of what is loosely bound. They leave out the layer's own vibrations and the entropy of its arrangements. The products apart have no energy here, so no rise to them is counted.", "°C": [200, 300, 400], "forward": {"rev-vdW-DF2_zero_point_change_to_the_top_eV": -0.02, "rev-vdW-DF2_prefactor_over_the_top_at_300_°C_per_s": "5.5e+12", "log10_rate_constant_per_s": {"rev-vdW-DF2": [11.8, 12.0, 12.1], "r²SCAN+rVV10": [12.0, 12.2, 12.3], "optB88-vdW": [11.8, 12.0, 12.1], "RPBE": [11.7, 11.9, 12.0], "range": [0.3, 0.3, 0.3], "range_without_RPBE": [0.2, 0.2, 0.2]}}}, "in_rev-vdW-DF2": {"apart": {"RuO(chd)*": "Ru to 5 Ru; O to 2 Ru", "O*": "O to 3 Ru"}, "along_the_path": {"before": {"eV_against_the_top_on_the_structures_mesh": -0.11, "parting_Ru1–O16_Å": 2.03, "bonded": "Ru to 5 Ru; O to 2 Ru"}, "top": {"eV_against_the_top_on_the_structures_mesh": 0.0, "parting_Ru1–O16_Å": 2.48, "bonded": "Ru to 5 Ru; O to 3 Ru"}, "after": {"eV_against_the_top_on_the_structures_mesh": -0.06, "parting_Ru1–O16_Å": 3.01, "bonded": "Ru to 5 Ru; O to 3 Ru"}}, "at_the_top": {"bonds_to_the_slab_Å": {"Ru1–Ru(s)": [2.57, 2.62, 2.74, 2.8, 2.9], "O16–Ru(s)": [2.0, 2.01, 2.13]}, "own_bonds_Å": {"Ru1–C2": 2.17, "Ru1–C4": 2.2, "C2–C4": 1.42, "Ru1–C6": 2.23, "C4–C6": 1.43, "C6–C8": 1.51, "C8–C11": 1.54, "Ru1–C14": 2.23, "C2–C14": 1.43, "C11–C14": 1.51}, "bader_charge_e": -0.23, "bader_charges_e": {"Ru1": 0.43, "C2": -0.09, "C4": -0.08, "C6": -0.1, "C8": 0.05, "C11": 0.05, "C14": -0.09, "O16": -0.85}, "work_function_eV": {"the_layer_alone": 6.55, "with_it": 5.62}, "wavenumbers_cm-1": "47i 48 71 98 142 162 194 217 249 307 349 419 423 494 526 536 566 773 820 827 843 873 923 943 983 995 997 1064 1100 1124 1161 1210 1243 1302 1322 1382 1406 1419 1442 1446 2908 2920 2995 3004 3056 3057 3074 3121", "to_the_nearest_spectators_Å": ["H9–O(l) 2.60", "O16–O(l) 2.63", "H12–O(l) 2.74"], "structure_Å": "Ru1 0.00 0.00 0.67; C2 -0.85 0.66 2.56; H3 -1.78 1.24 2.51; C4 -0.88 -0.76 2.54; H5 -1.82 -1.30 2.50; C6 0.38 -1.40 2.36; H7 0.36 -2.47 2.13; C8 1.58 -0.90 3.14; H9 2.51 -1.28 2.71; H10 1.51 -1.34 4.15; C11 1.60 0.64 3.22; H12 2.55 1.04 2.83; H13 1.53 0.99 4.26; C14 0.45 1.25 2.46; H15 0.49 2.33 2.28; O16 -0.62 2.21 -0.26; Ru(s) -0.15 0.97 -1.76; Ru(s) 0.15 -1.66 -1.70; Ru(s) -2.17 -0.52 -0.92; Ru(s) 2.04 1.23 -0.29; Ru(s) 2.27 -1.35 -0.26; Ru(s) -0.43 3.72 -1.75; Ru(s) -2.50 2.08 -0.97; O(l) 3.37 -2.69 0.70; O(l) -2.83 3.40 0.50; O(l) 2.83 2.74 0.70"}}, "notes": ["Ru(chd)* is bonded to a spectator, which the reactant and the top weren't allowed to be. So the two sides aren't alike, and no energy or rate is taken from the products.", "RuO(chd)* is bound differently on the clean face (Ru to 5 Ru; C to 1 Ru (×2); C to 3 Ru; H to 1 Ru; O to 2 Ru), so the two faces' values are of unlike states.", "The two faces' tops are bound in unlike ways, so their difference includes a change of path."], "doubts": ["Some of these results are doubtful; see the notes after them."], "notes_on_the_results": {"doubts": ["In rev-vdW-DF2 1 of 6 starts of RuO(chd)* didn't stay as they were. The lowest of those bonded to a spectator, or changed or pushed off one, 0.28 eV below the given state, which may be short-lived."]}, "run_times": ["a search for a fragment's layers with the learned potential PET-MAD (112 atoms): 3,385 s on 16 vCPUs (AMD EPYC).", "anneals by molecular dynamics, and relaxations with a learned potential, and not DFT (96 atoms): 122 s on one shared H100.", "relaxations with a learned potential, and not DFT (96 atoms): 2 s on one shared H100.", "rev-vdW-DF2 relaxation of a slab in our DFT code, 5 runs (96 atoms): 73 to 126 s each on 16 vCPUs (AMD EPYC).", "rev-vdW-DF2 single point on a slab in our DFT code, with a search for lower electronic states, 4 runs (96 to 112 atoms): 48 to 1,738 s each on 16 vCPUs (AMD EPYC, Intel Xeon).", "a search for a fragment's poses with the learned potential PET-MAD (96 atoms): 749 s on 16 vCPUs (AMD EPYC).", "a search for a step's saddles with the learned potential PET-MAD, 2 runs (96 to 112 atoms): 765 to 1,344 s each on 16 vCPUs (AMD EPYC, Intel Xeon).", "a search for a fragment's poses among spectators with the learned potential PET-MAD (112 atoms): 669 s on 16 vCPUs (AMD EPYC).", "rev-vdW-DF2 search for a saddle and its ends in our DFT code, with the learned potential PET-MAD choosing the steps (112 atoms): 1,038 s on 16 vCPUs (AMD EPYC).", "r²SCAN+rVV10 single point on a slab in our DFT code, with a search for lower electronic states, 2 runs (96 to 112 atoms): 371 to 405 s each on 16 vCPUs (Intel Xeon).", "optB88-vdW single point on a slab in our DFT code, with a search for lower electronic states, 2 runs (96 to 112 atoms): 70 to 206 s each on 16 vCPUs (AMD EPYC, Intel Xeon).", "RPBE single point on a slab in our DFT code, with a search for lower electronic states, 2 runs (96 to 112 atoms): 100 to 128 s each on 16 vCPUs (AMD EPYC, Intel Xeon).", "rev-vdW-DF2 force constants of an adsorbate by finite differences in our DFT code, 3 runs (112 atoms): 723 to 1,708 s each on 16 vCPUs (AMD EPYC, Intel Xeon)."]}